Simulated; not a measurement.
{"formula": "Rb2TlCrF6", "space_group": "Fm-3m", "property": "effective masses", "method": {"name": "r²SCAN+U without spin–orbit coupling or phonons, as the bare bands' conductivity masses, averaged over each edge's carriers at 300 K", "program": "The DFT code and BoltzTraP2 26.3.1"}, "notes": ["The distance to the next band is the least at one k-point, among the states within 0.1 eV of the edge.", "The masses are averaged over magnetic domains.", "Spin–orbit coupling on its heavy atoms can change the masses markedly.", "The moments are held in their order, which a real crystal may have lost at 300 K. Another order, even of nearly the same energy, can halve or double a heavy mass.", "Values are capped at 50 mₑ. A heavier mass is only rough, and the interpolation's noise can make it far too light.", "These masses can depend strongly on the U, and with the same U two codes differed by a quarter in one of our tests. Real carriers in such a crystal may hop as small polarons, which are left out.", "The remaining notes are on the crystal's structure and ground state.", "In our tests on five chlorides and bromides, the gap in r²SCAN with a U was up to 1.5 eV too narrow. We have tested no fluoride, whose gap may be several eV too narrow.", "With spin–orbit coupling a gap in r²SCAN+U is usually too narrow, so it needn't be nearer the real one than the gap without.", "r²SCAN+U can choose the wrong magnetic order, or give one to a crystal that really has none."], "caution": "Some of these results are doubtful; see the notes after them.", "structure": {"cell": {"a": 9.029}, "sites": [["Rb", "8c", 0.25, 0.25, 0.25], ["Tl", "4a", 0, 0, 0], ["Cr", "4b", 0.5, 0.5, 0.5], ["F", "24e", 0.288, 0, 0]], "relaxed_in": "r²SCAN+U (U = 1 eV on Cr)", "starting_structure": "a calculated one from the Materials Project"}, "values": {"electron_mass_mₑ": 11, "electron_density_of_states_mass_mₑ": 18, "effective_density_of_conduction_states_at_300_K_per_cm3": 1.9e+21, "distance_to_the_next_conduction_band_of_its_spin_eV": 0.0, "hole_mass_mₑ": "over 50", "hole_density_of_states_mass_mₑ": 43, "effective_density_of_valence_states_at_300_K_per_cm3": 7e+21, "distance_to_the_next_valence_band_of_its_spin_eV": 0.0}, "ground_state": {"method": "r²SCAN+U", "program": "dft", "energy_above_hull_meV_per_atom": 18, "magnetic_order": "antiferromagnetic", "kind_of_order_is_decided_in_this_method": false}, "notes_on_the_results": {"notes": ["Holes: 150 mₑ in all directions. Their density-of-states mass, with all bands and valleys, is 42.8 mₑ. At the edge's own wavevector, the next band of its spin lies 0.01 eV lower. Among the states within 0.1 eV of the edge, that vertical distance falls to zero.", "The magnetic cell is twice as large as the crystal's primitive cell. That folds the bands, so the next band can be the same one, brought from another wavevector.", "The remaining notes are on the crystal's structure and ground state.", "The magnetic order is undecided, since the lowest states are too close to rank with confidence.", "The gap depends on the order: in r²SCAN+U and on the same k-points, another state, with a net moment of 3.0 μB per formula unit, has a gap that is 0.19 eV narrower."], "on_the_method": {"known_error": "We have no test on magnets or on bands as narrow as its electrons' and holes', whose masses depend strongly on the functional and the U, and whose real carriers often hop as small polarons."}}, "run_times": {"this_property": ["r²SCAN+U single point with band energies, 5 runs (20 atoms, 108 k-points, spin-polarised): from 11 s (bands at 1 k-point) to 70 s (bands at 320 k-points) on 16 vCPUs, summing to 3.5 min.", "BoltzTraP2, band interpolation and Boltzmann transport (20 atoms, 12 bands, 149 irreducible k-points): 5 s on 4 vCPUs (AMD EPYC).", "Together these used 56 vCPU-minutes."]}}